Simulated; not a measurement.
{"material": "amorphous SiO₂/largely crystalline HfO₂ with an oxide layer of 50% Sr and 50% V", "family": "dipole layers between amorphous silica and largely crystalline hafnia", "design": {"dopant": "V", "codopant": "Sr", "share": 50}, "added_cations_1e14_per_cm2": {"Sr": 3.63, "V": 3.63}, "method": "Learned potentials made this structure. NEP89 quenched the two films, and PET-MAD relaxed them, and then, with every mass set to 25 u, melted the middle of the stack at 5000 K, held it at 3200 K for 4.5 ps, cooled it to 1400 K in 9 ps and then to 100 K, and relaxed it. r²SCAN at 500 eV (PAW, Γ point, dipole correction) then relaxed it for up to 12 steps, towards 0.12 eV/Å. Atoms tagged 0 stayed where the potentials put them, and those tagged 2 moved as one body. The undoped stacks' and crystalline oxides' values were calculated beforehand in the DFT code, with the same PAW files. A threshold shift is the vacuum step of a blank, which is the same stack with a layer of HfO₂, less this stack's.", "check_against_measurements": "This method missed its check: for six elements, differences between mean shifts were 0.32 V off, where 0.25 was allowed and predicting no change gives 0.44. That supports a large change's direction, and not its size. The other quantities are unchecked. Measured with Sr alone, in other stacks: the most negative of five caps of unknown dose (Kirsch et al., Applied Physics Letters, 2008), whose shifts were 0.25 to 0.6 V in size (Sivasubramani et al., VLSI Symposium 2007). No measured shift was compared for V.", "limits": "There is no silicon channel, gate metal or fixed charge, and the layer was put at the interface by hand. The potentials have no explicit long-range electrostatics. PET-MAD's energies favour large dipoles more than r²SCAN's do, so it probably exaggerates differences between layers. The slab's free faces can set its gap. The melt's height is fixed by an assumed volume for each oxide, which the added thickness mostly repeats.", "note": "This is one small glass. Its step scatters from glass to glass by 0.6 to 1.2 V, depending on the layer, so only the mean of many is a prediction. A state's shares are as the DFT code divides it among the atoms, and another division would give other shares.", "zero_of_the_shifts": "The blank only adds HfO₂ to HfO₂, which should shift nothing, yet its vacuum step lies 0.26 ± 0.05 V from that of the stack with no layer, for an unknown cause. So the zero of these shifts is unsure by about that much, and those from the blank were mostly more negative than the measured ones.", "threshold_shift_of_all_cells_V": {"mean": -0.648, "standard_error": 0.08, "cells": 126, "mean_from_the_stack_with_no_layer": -0.387}, "r2SCAN": {"vacuum_step_hafnia_less_silica_eV": -1.204, "slab_gap_eV": 1.66, "highest_filled_state_shares": {"Si": 0.05, "O": 0.94, "Hf": 0.0, "V": 0.0, "Sr": 0.01}, "lowest_empty_state_shares": {"Si": 0.0, "O": 0.2, "Hf": 0.02, "V": 0.77, "Sr": 0.0}, "threshold_shift_V": 0.353, "largest_force_left_eV_per_angstrom": 0.589, "dopants": {"Sr": {"effective_coordination_number": 4.97, "oxygen_bond_angstrom": 2.542, "share_of_its_oxygens_on_Si": 0.33, "share_of_its_oxygens_on_Hf": 0.43}, "V": {"effective_coordination_number": 4.03, "oxygen_bond_angstrom": 1.732, "share_of_its_oxygens_on_Si": 0.12, "share_of_its_oxygens_on_Hf": 0.56}}, "Si_O_Si_bridges": 45, "oxygens_on_one_Si": 6, "O_O_bonds": 0}, "structure_from_the_learned_potentials": {"cell_angstrom": [10.5, 10.5, 30.0], "elements": "Si O Si O O O O O O Si O O O O Si Si O Si O Si O O O O Si O Si Si O O Si O O Si Si Si O O O Si O Si O O O Si Si Si Si O O O O O O O O O O O Si Si O O Si O O Si O O O O O O O Hf Hf O O Hf O O O Hf O O Hf O Hf O O Hf O Hf O O Hf Hf O O Hf O O Hf O O O O Hf Hf Hf O O O O O Hf O Hf O O O O O O O O Hf Hf O O O Hf Hf Hf O O O O O O Hf Hf O O O O V O O V V O O Sr Sr O V O O O O Sr O Sr O", "tags": "0001010000110101000111100111100111110110010100100001100100011101111000111121211111212121212121111122121121212222111221222221121112212212122212221111111111111111111111", "positions_angstrom": [[9.522, 5.212, 6.677], [1.116, 10.161, 7.887], [8.882, 2.516, 6.67], [2.017, 8.822, 11.319], [2.77, 6.05, 5.844], [8.196, 3.122, 12.562], [8.828, 3.955, 5.893], [6.67, 3.954, 9.243], [2.35, 8.626, 5.962], [1.227, 9.735, 6.298], [0.396, 7.565, 12.904], [6.188, 6.961, 11.708], [7.623, 1.512, 6.403], [4.362, 8.478, 10.168], [9.323, 7.994, 6.617], [3.363, 4.433, 9.407], [2.025, 3.406, 5.582], [4.542, 7.228, 9.128], [2.175, 1.933, 7.633], [2.868, 0.873, 12.889], [8.452, 1.094, 10.887], [0.815, 1.769, 9.87], [2.438, 2.088, 11.945], [5.944, 7.46, 8.309], [6.15, 8.318, 6.929], [3.883, 10.37, 12.062], [7.511, 7.765, 11.493], [9.866, 7.79, 9.727], [2.887, 0.209, 9.645], [8.635, 5.38, 8.044], [1.447, 2.0, 6.175], [7.287, 9.31, 10.897], [6.14, 2.177, 11.187], [9.566, 6.909, 13.505], [9.326, 4.121, 11.935], [1.369, 2.832, 10.986], [1.71, 0.561, 5.455], [4.271, 3.144, 9.741], [8.081, 4.922, 16.576], [3.375, 7.465, 6.413], [9.518, 6.581, 5.834], [7.462, 1.718, 12.04], [7.717, 8.217, 6.509], [4.248, 5.762, 9.794], [3.365, 7.484, 8.038], [2.111, 4.739, 6.558], [1.475, 7.322, 11.699], [8.258, 4.146, 9.02], [6.875, 0.624, 7.569], [3.033, 4.495, 7.854], [9.944, 7.774, 8.123], [9.394, 6.892, 18.454], [0.22, 3.318, 11.999], [5.924, 9.937, 7.021], [8.842, 2.826, 8.268], [9.784, 9.389, 10.119], [4.935, 7.755, 5.958], [0.576, 4.932, 7.057], [10.242, 9.147, 5.928], [0.613, 6.982, 10.331], [8.382, 10.199, 10.048], [5.791, 2.663, 9.681], [5.98, 1.523, 8.561], [8.528, 7.132, 10.373], [3.296, 9.556, 10.718], [8.998, 4.394, 10.408], [8.306, 7.818, 12.975], [1.67, 0.915, 8.785], [10.326, 1.927, 6.298], [8.086, 10.448, 8.414], [2.026, 4.121, 10.263], [2.546, 6.25, 12.074], [5.987, 0.177, 18.382], [2.992, 3.262, 16.219], [1.46, 4.763, 24.541], [2.593, 4.933, 17.605], [8.466, 6.208, 23.011], [4.063, 7.786, 14.138], [4.989, 8.618, 19.995], [6.712, 0.204, 20.283], [10.405, 1.37, 15.535], [7.751, 9.06, 20.041], [6.709, 2.372, 22.535], [10.146, 2.063, 20.316], [1.454, 2.32, 24.478], [6.52, 7.281, 18.094], [3.209, 3.615, 24.117], [3.822, 5.994, 18.65], [6.71, 3.622, 24.121], [9.859, 3.933, 19.914], [4.964, 10.014, 24.537], [3.228, 2.044, 20.252], [10.207, 7.615, 22.52], [3.373, 7.139, 20.27], [8.505, 1.054, 20.88], [2.495, 8.57, 19.135], [6.38, 5.466, 17.409], [4.115, 9.598, 18.424], [6.714, 10.342, 22.724], [8.466, 10.02, 24.535], [6.192, 3.939, 20.735], [3.214, 5.086, 22.725], [9.705, 6.722, 15.103], [6.815, 7.299, 20.046], [10.21, 10.341, 22.714], [4.376, 3.655, 20.371], [3.208, 2.365, 22.53], [4.218, 8.769, 16.592], [4.964, 0.957, 23.015], [10.214, 8.869, 24.103], [1.461, 0.954, 23.003], [10.202, 2.369, 22.524], [0.002, 1.228, 18.508], [5.167, 6.111, 15.877], [8.452, 6.305, 20.935], [8.462, 2.327, 24.487], [4.964, 6.205, 23.014], [2.499, 6.358, 16.056], [3.215, 8.868, 24.108], [6.724, 7.62, 22.529], [3.217, 7.614, 22.525], [3.216, 10.338, 22.717], [4.958, 4.766, 24.545], [2.105, 3.221, 18.752], [1.429, 1.318, 20.895], [1.463, 7.572, 24.473], [4.882, 0.902, 20.939], [1.172, 2.21, 17.199], [10.216, 5.846, 20.028], [8.473, 7.576, 24.486], [6.713, 5.093, 22.732], [3.294, 0.847, 18.685], [8.461, 0.961, 23.009], [1.463, 6.2, 23.007], [9.88, 5.747, 16.803], [4.956, 2.323, 24.491], [0.268, 3.901, 16.55], [4.969, 7.573, 24.484], [8.463, 4.77, 24.542], [10.212, 5.087, 22.721], [5.162, 6.187, 20.955], [6.719, 8.87, 24.113], [10.209, 3.616, 24.113], [1.464, 10.014, 24.528], [0.959, 5.744, 18.262], [6.683, 2.3, 19.528], [5.518, 3.483, 17.405], [6.304, 1.946, 17.771], [5.327, 1.283, 16.168], [7.169, 0.951, 13.392], [4.38, 2.53, 15.401], [3.919, 7.277, 15.708], [7.781, 1.915, 17.13], [0.324, 9.199, 15.994], [4.622, 5.68, 12.765], [0.063, 9.161, 18.491], [6.867, 5.055, 19.326], [0.952, 0.042, 15.271], [1.538, 6.314, 20.845], [2.162, 0.575, 16.33], [5.282, 3.622, 14.598], [3.822, 1.443, 14.075], [8.491, 2.858, 15.051], [9.341, 5.37, 12.932], [5.509, 9.951, 14.185], [1.652, 0.068, 13.599]]}, "structure_after_r2SCAN": {"cell_angstrom": [10.5, 10.5, 30.0], "elements": "Si O Si O O O O O O Si O O O O Si Si O Si O Si O O O O Si O Si Si O O Si O O Si Si Si O O O Si O Si O O O Si Si Si Si O O O O O O O O O O O Si Si O O Si O O Si O O O O O O O Hf Hf O O Hf O O O Hf O O Hf O Hf O O Hf O Hf O O Hf Hf O O Hf O O Hf O O O O Hf Hf Hf O O O O O Hf O Hf O O O O O O O O Hf Hf O O O Hf Hf Hf O O O O O O Hf Hf O O O O V O O V V O O Sr Sr O V O O O O Sr O Sr O", "tags": "0001010000110101000111100111100111110110010100100001100100011101111000111121211111212121212121111122121121212222111221222221121112212212122212221111111111111111111111", "positions_angstrom": [[9.522, 5.212, 6.677], [1.116, 10.161, 7.887], [8.882, 2.516, 6.67], [2.058, 8.815, 11.287], [2.77, 6.05, 5.844], [8.168, 3.218, 12.456], [8.828, 3.955, 5.893], [6.67, 3.954, 9.243], [2.35, 8.626, 5.962], [1.227, 9.735, 6.298], [0.366, 7.662, 12.835], [6.169, 6.997, 11.586], [7.623, 1.512, 6.403], [4.386, 8.501, 10.138], [9.323, 7.994, 6.617], [3.347, 4.443, 9.404], [2.025, 3.406, 5.582], [4.542, 7.228, 9.128], [2.175, 1.933, 7.633], [2.909, 0.934, 12.818], [8.484, 1.145, 10.829], [0.825, 1.761, 9.884], [2.51, 2.196, 11.913], [5.944, 7.46, 8.309], [6.15, 8.318, 6.929], [3.914, 10.423, 11.987], [7.498, 7.797, 11.437], [9.882, 7.82, 9.72], [2.906, 0.22, 9.612], [8.635, 5.38, 8.044], [1.447, 2.0, 6.175], [7.298, 9.357, 10.883], [6.127, 2.154, 11.167], [9.553, 6.985, 13.44], [9.357, 4.184, 11.896], [1.375, 2.857, 10.973], [1.71, 0.561, 5.455], [4.263, 3.161, 9.733], [7.994, 4.853, 16.177], [3.375, 7.465, 6.413], [9.518, 6.581, 5.834], [7.496, 1.774, 11.97], [7.717, 8.217, 6.509], [4.228, 5.772, 9.804], [3.365, 7.484, 8.038], [2.111, 4.739, 6.558], [1.475, 7.34, 11.673], [8.258, 4.146, 9.02], [6.875, 0.624, 7.569], [3.033, 4.495, 7.854], [9.944, 7.774, 8.123], [9.084, 6.943, 18.21], [0.218, 3.326, 11.993], [5.924, 9.937, 7.021], [8.842, 2.826, 8.268], [9.806, 9.419, 10.117], [4.935, 7.755, 5.958], [0.576, 4.932, 7.057], [10.242, 9.147, 5.928], [0.631, 7.006, 10.298], [8.403, 10.227, 10.033], [5.778, 2.666, 9.669], [5.98, 1.523, 8.561], [8.543, 7.167, 10.358], [3.316, 9.572, 10.684], [9.055, 4.439, 10.364], [8.253, 7.837, 12.932], [1.67, 0.915, 8.785], [10.326, 1.927, 6.298], [8.086, 10.448, 8.414], [1.99, 4.146, 10.221], [2.476, 6.214, 12.073], [5.877, 0.311, 18.096], [3.035, 3.331, 15.986], [1.399, 4.987, 24.172], [2.312, 5.104, 17.232], [8.404, 6.432, 22.642], [3.942, 7.973, 13.847], [4.915, 8.694, 19.451], [6.668, 0.359, 19.988], [10.732, 1.762, 15.258], [7.673, 9.22, 19.6], [6.647, 2.597, 22.166], [10.108, 2.245, 19.958], [1.393, 2.544, 24.11], [6.465, 7.354, 17.498], [3.148, 3.84, 23.748], [3.681, 6.092, 18.244], [6.649, 3.846, 23.753], [9.808, 4.125, 19.529], [4.902, 10.238, 24.169], [3.201, 2.29, 19.933], [10.146, 7.839, 22.151], [3.334, 7.266, 19.836], [8.448, 1.251, 20.512], [2.409, 8.759, 18.772], [6.278, 5.516, 16.904], [3.942, 9.816, 18.041], [6.652, 10.566, 22.356], [8.405, 10.244, 24.167], [6.19, 4.239, 20.396], [3.152, 5.31, 22.357], [9.692, 6.842, 15.045], [6.807, 7.429, 19.438], [10.149, 10.566, 22.345], [4.386, 3.848, 20.15], [3.147, 2.589, 22.161], [4.245, 8.885, 16.302], [4.902, 1.181, 22.647], [10.152, 9.093, 23.735], [1.4, 1.178, 22.634], [10.141, 2.593, 22.155], [0.039, 1.344, 18.211], [5.053, 6.158, 15.384], [8.292, 6.394, 20.588], [8.4, 2.551, 24.118], [4.902, 6.429, 22.645], [2.392, 6.576, 15.714], [3.154, 9.092, 23.739], [6.662, 7.845, 22.16], [3.156, 7.838, 22.156], [3.154, 10.562, 22.348], [4.896, 4.99, 24.177], [2.092, 3.476, 18.556], [1.401, 1.546, 20.552], [1.402, 7.796, 24.104], [4.776, 1.015, 20.539], [1.454, 2.15, 17.052], [10.127, 6.034, 19.774], [8.412, 7.801, 24.117], [6.651, 5.317, 22.363], [3.134, 1.187, 18.201], [8.4, 1.185, 22.64], [1.401, 6.424, 22.638], [9.736, 5.725, 16.642], [4.895, 2.547, 24.122], [0.503, 4.088, 16.504], [4.907, 7.797, 24.115], [8.401, 4.995, 24.174], [10.151, 5.311, 22.353], [5.171, 6.36, 20.547], [6.657, 9.094, 23.745], [10.148, 3.841, 23.744], [1.403, 10.238, 24.159], [0.832, 6.172, 17.999], [6.582, 2.474, 19.195], [5.501, 3.497, 16.929], [6.348, 1.969, 17.478], [5.514, 1.331, 15.858], [7.312, 1.014, 13.348], [4.507, 2.665, 15.251], [3.85, 7.417, 15.39], [7.898, 1.847, 17.005], [-0.386, 9.606, 15.37], [4.611, 5.703, 12.664], [0.011, 9.23, 17.872], [6.759, 5.186, 18.828], [0.802, 0.174, 14.96], [1.493, 6.494, 20.51], [1.89, 0.156, 16.29], [5.272, 3.648, 14.221], [3.799, 1.386, 14.08], [8.488, 2.732, 14.879], [9.381, 5.434, 12.887], [5.594, 9.996, 14.03], [1.592, 0.135, 13.36]]}, "run_times": ["melt and quench of 2 cells with the learned potential PET-MAD, 64 runs (166 atoms): 2,007 to 5,670 s each on 4 vCPUs (AMD EPYC, Intel Xeon).", "r²SCAN relaxation, 128 runs (166 atoms): 115 to 1,144 s each on 16 vCPUs (AMD EPYC, Intel Xeon).", "HSE06 single point, 4 runs (166 atoms): 723 to 1,045 s each on 16 vCPUs (AMD EPYC, Intel Xeon)."]}